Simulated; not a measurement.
{"formula": "BaAuSb", "space_group": "P6_3/mmc", "property": "band gap", "method": {"name": "HSE06, without phonons or spin–orbit coupling, but for the values that name the coupling", "program": "dft", "known_error": "In our tests HSE06 closed several narrow gaps, of up to 0.3 eV, and an optical one of 0.75 eV. A zero can also be false where the real crystal has a lower symmetry."}, "caution": "The crystal's structure or ground state is in some doubt; see the notes after the results.", "structure": {"cell": {"a": 4.779, "c": 9.303}, "sites": [["Ba", "2a", 0, 0, 0], ["Au", "2c", "1/3", "2/3", 0.25], ["Sb", "2d", "1/3", "2/3", 0.75]], "relaxed_in": "r²SCAN+rVV10", "starting_structure": "a measured one from the Crystallography Open Database"}, "values": {"band_gap_eV": 0.0, "band_gap_with_spin_orbit_eV": 0.0}, "ground_state": {"method": "r²SCAN+rVV10", "program": "dft", "energy_above_hull_meV_per_atom": 0, "band_gap_eV": 0.0, "band_gap_with_spin_orbit_eV": 0.0, "magnetic_order": "none"}, "notes_on_the_results": {"notes": ["The valence and conduction bands overlap, by at least 0.08 eV.", "When HSE06 is made self-consistent with spin–orbit coupling, any gap is still under 0.05 eV.", "The remaining notes are on the crystal's structure and ground state.", "Learned potentials relaxed some other structures of this formula and put them higher, and DFT didn't calculate them, so one may still be lower."]}, "run_times": {"this_property": ["HSE06 single point with band energies (6 atoms, 108 k-points, bands at 4 k-points): 56 s on 16 vCPUs (Intel Xeon).", "HSE06+SOC single point with band energies (6 atoms, 108 k-points, bands at 4 k-points): 5.3 min on 16 vCPUs (Intel Xeon).", "Together these used 1.7 vCPU-hours."]}}